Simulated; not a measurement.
{"formula": "FeCr2S4", "space_group": "Fd-3m", "property": "sound speeds, the Debye temperature, and rough estimates of the thermal conductivity", "method": {"name": "Christoffel's equation for sound, starting from the crystal as relaxed in MS2", "program": "VASP 6.6.1", "run_in": "MS2", "by_quantity": ["Debye temperature, longitudinal speed of sound, transverse speed of sound: MS2, from the elastic constants"], "in_general": "The elastic constants, from strained cells in the ground state's own method, give the speeds and the Debye temperature. Cahill's model gives the conductivity of a glass, and Slack's formula a rough one for the crystal, with no scattering calculated and the anharmonicity guessed from Poisson's ratio. In our test on 51 measured crystals, with r²SCAN's elastic constants, Slack's was typically off by a factor of 2.6, either way. The ground state's own program gives the stresses. Our own scripts fit the elastic constants to them, and apply the published formulas."}, "values": {"longitudinal_sound_speed_of_a_polycrystal_in_km/s": 6.08, "shear_sound_speed_of_a_polycrystal_in_km/s": 3.19, "Debye_mean_of_the_sound_speeds_in_km/s": 3.56, "highest_sound_speed_in_any_direction_in_km/s": 6.25, "lowest_sound_speed_in_any_direction_in_km/s": 2.86, "acoustic_impedance_of_a_polycrystal_in_MRayl": 23.4, "Debye_temperature_from_the_elastic_constants_in_K": 406, "least_lattice_thermal_conductivity_at_300_K_by_Cahill's_model_in_W/(m_K)": 0.89, "lattice_thermal_conductivity_at_300_K_by_Slack's_formula_in_W/(m_K)": 3.8}, "structure": {"origin_choice": 2, "cell": {"a": 9.98}, "sites": [["Fe", "8a", 0.125, 0.125, 0.125], ["Cr", "16d", 0.5, 0.5, 0.5], ["S", "32e", 0.259, 0.259, 0.259]], "relaxed_in": "MS2", "starting_structure": "a measured one from the Crystallography Open Database"}, "notes_on_the_results": {"notes": ["Sound, from the elastic constants by VASP's MS2: in a polycrystal 6.08 km/s lengthwise and 3.19 in shear, from a bulk modulus of 90.0 GPa, a shear modulus of 39.2 GPa and a density of 3.85 g/cm³. Its acoustic impedance is 23.4 MRayl.", "The three waves' speeds in km/s are 5.86, 3.43 and 3.43 along a. Over all directions they range from 2.86 to 6.25.", "Debye temperature: 406 K, from a mean speed of 3.56 km/s, which is over the single crystal's directions and weights the slowest waves most.", "Cahill's model gives 0.89 W/(m K) at 300 K for the conductivity that its lattice would have as a glass, which is roughly the least that it could have.", "Slack's formula gives 3.8 W/(m K) at 300 K, for 14 atoms in the primitive cell and a Grüneisen parameter of 1.84, which is only guessed from Poisson's ratio, 0.31. No scattering of phonons was calculated."]}, "run_times": {"this_calculation": ["The learned potential PET-OMat, finite-difference Hessian to precondition DFT's relaxation, 7 runs (28 atoms): 14 to 17 s each on 4 vCPUs (AMD EPYC), summing to 1.8 min.", "VASP, MS2 relaxation in a fixed cell for the elastic constants, 7 runs (28 atoms, 100 k-points, spin-polarised): from 70 min (3 steps) to 3.8 h (7 steps) on 32 vCPUs (AMD EPYC), summing to 17 h.", "Together these used 539 vCPU-hours."]}}